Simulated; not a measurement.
{"material": "amorphous Ta₄₃Zr₂₇Bi₂₄Ga₆ oxide", "family": "optical oxide films and glasses", "design": {"base": "Ta", "second": "Bi", "second_percent": 24, "third": "Zr", "third_percent": 27, "fourth": "Ga", "fourth_percent": 6}, "nominal_atomic_percent": {"Bi": 7.83, "Ga": 1.96, "O": 67.37, "Ta": 14.03, "Zr": 8.81}, "method": "One cell of this glass, which learned potentials quenched from the melt and DFT then relaxed. One cell's values scatter about the glass's. Springs kept the hot anions from pairing. So fast a quench leaves more disorder than a real glass has, and the composition may really crystallise or unmix. VASP then calculated the cells in r²SCAN+rVV10 at one k-point, without spin. A cell counts as relaxed if no force is over 0.15 eV/Å. A learned potential proposes how the ions follow a strain or a field, and directions in which it slides are pinned. That can leave one cell's modulus a fifth too high. The moduli are Voigt's averages, an upper bound. Neighbours are counted within 1.32 times the cation's usual distance to its three nearest anions, and their means are over the cations. The mean bond length averages each kind of bond's median. The formation energy is from the elements' crystals and molecules, whose runs had their own cutoff and k-meshes, with no correction. The electrons' responses are plain r²SCAN's. ε∞ and the Born charges are from our DFT code, by perturbation theory on a 3×3×3 mesh, and the ions' part of κ from its r²SCAN+rVV10 forces at one k-point. For the charges and the ions' part, our DFT code first relaxed each cell's atoms and volume again, in r²SCAN+rVV10. ε∞, the other values and any relaxed structure shown are of the cells as VASP had relaxed them. The spectrum is VASP's, of independent electrons on a 2×2×2 mesh, with the empty bands raised by HSE06's shift. Tauc's line is fitted where α is 30,000 to 200,000 per cm, and no gap is given where it ends well below the cells' lowest transitions. The index is at 633 nm, from our DFT code's ε∞, with that spectrum's dispersion.", "check_against_measurements": {"summary": "Against measurements on dense films and bulk glasses of oxides and oxynitrides, this method's mean error, and its root-mean-square error in a change, were: density 1% low and 5% (45 cases); Young's modulus 18% low and 21% (29 cases); index 1% high and 3% (34 cases); dielectric constant κ 3% low and 37% (76 cases); Tauc gap 13% low and 23% (31 cases, and 1 with no value). Over amorphous materials of all sorts, they were 1% high and 2% for 50 bond lengths, and 1% high and 13% for 53 coordination numbers. No formation energy or thermal conductivity was compared. Those cases had ε∞, the Born charges and the forces from VASP, so the index and κ with our DFT code's haven't been compared with measurements.", "properties": {"density": {"bar": "met", "least_change_taken_as_resolved": "12%"}, "Young's modulus": {"bar": "missed, with an error in a change of 21% (23% among films), against a bar of 11% and 64% for predicting no change", "least_change_taken_as_resolved": "26%"}, "refractive index": {"bar": "missed, with an error in a change of 4.1% among films, against a bar of 3.5% and 19% for predicting no change", "least_change_taken_as_resolved": "7%"}, "dielectric constant κ": {"bar": "missed, with an error in a change of 37% (45% among films), against a bar of 15% and 90% for predicting no change", "least_change_taken_as_resolved": "57%"}, "Tauc gap": {"bar": "missed, with an error in a change of 23%, against a bar of 9% and 39% for predicting no change", "least_change_taken_as_resolved": "26%"}, "mean bond length": {"bar": "missed, with an error in a change of 2.7% among films, against a bar of 2% and 22% for predicting no change", "least_change_taken_as_resolved": "4%"}, "mean coordination number": {"bar": "missed, with an error in a change of 13% (15% among films), against a bar of 10% and 69% for predicting no change", "least_change_taken_as_resolved": "17%"}}}, "atoms_in_the_cell": {"Bi": 8, "Ga": 2, "O": 68, "Ta": 14, "Zr": 9}, "density_g_per_cm3": 6.882, "youngs_modulus_gpa": 84.271, "mean_coordination": 5.727, "mean_bond_length_angstrom": 2.083, "formation_energy_ev_per_atom": -2.792, "static_dielectric_constant": 19.374, "refractive_index": 2.117, "tauc_gap_ev": 4.453, "bulk_modulus_gpa": 60.67, "shear_modulus_gpa": 33.217, "electronic_dielectric_constant": 4.29, "hse06_gap_between_levels_at_gamma_ev": 4.44, "failures": [], "structure_from_the_learned_potential": {"cubic_cell_side_angstrom": 11.51, "positions_angstrom": {"Bi": [[6.908, 8.462, 7.562], [10.45, 4.791, 9.428], [7.986, 0.401, 11.389], [1.274, 3.079, 7.43], [4.354, 5.352, 9.157], [1.266, 9.382, 3.193], [9.57, 1.458, 7.059], [10.452, 0.545, 3.366]], "Ga": [[4.683, 10.788, 7.854], [0.67, 6.916, 7.366]], "O": [[9.239, 1.243, 1.324], [5.776, 0.561, 5.151], [4.761, 9.504, 0.233], [6.517, 10.604, 7.346], [10.811, 3.029, 8.365], [2.537, 9.307, 4.873], [9.04, 8.601, 4.008], [1.344, 4.68, 11.509], [5.37, 8.495, 2.74], [1.272, 10.339, 9.61], [5.918, 3.697, 5.572], [2.269, 2.648, 9.2], [11.206, 10.231, 4.495], [1.751, 6.914, 5.848], [6.655, 6.912, 0.453], [7.011, 4.267, 1.559], [10.451, 2.578, 5.446], [9.166, 7.679, 1.34], [8.738, 5.032, 11.439], [4.183, 7.283, 5.116], [2.309, 7.108, 2.68], [8.965, 5.334, 7.876], [3.331, 2.379, 4.807], [3.851, 6.457, 7.359], [7.245, 6.337, 3.177], [2.608, 7.509, 11.206], [3.871, 11.355, 2.512], [9.406, 4.946, 2.402], [7.315, 9.642, 0.828], [7.249, 9.144, 9.685], [3.933, 3.912, 7.139], [8.414, 2.832, 3.193], [0.753, 0.912, 7.455], [1.557, 4.782, 2.532], [4.012, 10.918, 9.612], [5.324, 2.868, 2.859], [8.419, 4.588, 5.088], [1.095, 1.63, 0.322], [1.063, 0.202, 2.799], [7.283, 10.498, 3.192], [4.525, 1.18, 7.82], [5.002, 5.35, 3.826], [2.794, 4.969, 4.835], [10.965, 2.929, 2.654], [10.591, 7.351, 6.598], [5.09, 3.064, 10.256], [6.499, 8.738, 5.187], [4.69, 8.91, 7.41], [11.153, 9.904, 7.037], [10.049, 10.343, 1.938], [11.323, 5.087, 4.553], [2.272, 2.466, 2.263], [4.051, 4.567, 1.169], [2.141, 10.433, 0.616], [5.087, 7.423, 9.772], [8.663, 9.426, 6.446], [7.596, 2.559, 11.423], [2.899, 10.51, 7.017], [6.22, 0.685, 0.962], [0.092, 7.701, 4.055], [10.544, 3.338, 0.174], [3.821, 1.493, 0.328], [1.76, 8.377, 7.855], [0.721, 5.398, 8.32], [6.232, 4.982, 8.317], [8.853, 0.39, 5.259], [6.356, 6.102, 5.928], [7.902, 2.8, 7.217]], "Ta": [[1.314, 6.2, 4.08], [9.959, 3.866, 4.148], [1.16, 10.63, 7.789], [8.651, 9.264, 2.3], [5.841, 7.368, 4.114], [8.927, 3.212, 1.213], [8.152, 6.08, 1.317], [6.129, 8.403, 10.953], [2.409, 0.614, 1.5], [4.455, 5.303, 5.921], [10.244, 8.872, 5.579], [3.116, 8.399, 6.406], [7.524, 4.629, 6.983], [0.742, 3.274, 1.142]], "Zr": [[6.79, 4.225, 3.649], [2.598, 5.945, 0.967], [3.799, 1.626, 9.763], [5.552, 10.469, 1.981], [7.238, 10.763, 5.312], [2.84, 9.438, 10.627], [5.549, 2.837, 0.722], [4.799, 2.037, 5.997], [3.47, 3.715, 3.271]]}}, "structure_relaxed_by_dft": {"cubic_cell_side_angstrom": 11.47, "positions_angstrom": {"Bi": [[6.899, 8.392, 7.534], [10.44, 4.798, 9.459], [7.941, 0.315, 11.296], [1.264, 3.16, 7.35], [4.244, 5.214, 9.114], [1.237, 9.372, 3.155], [9.584, 1.449, 7.092], [10.394, 0.545, 3.398]], "Ga": [[4.713, 10.748, 7.847], [0.706, 6.914, 7.377]], "O": [[9.179, 1.2, 1.304], [5.737, 0.556, 5.137], [4.713, 9.458, 0.255], [6.535, 10.58, 7.33], [10.753, 3.038, 8.346], [2.537, 9.306, 4.838], [9.001, 8.552, 4.004], [1.315, 4.673, 11.453], [5.426, 8.456, 2.701], [1.29, 10.417, 9.571], [5.878, 3.69, 5.566], [2.255, 2.714, 9.149], [11.163, 10.198, 4.517], [1.75, 6.942, 5.833], [6.632, 6.89, 0.494], [7.009, 4.236, 1.545], [10.437, 2.552, 5.425], [9.152, 7.647, 1.327], [8.699, 5.014, 11.335], [4.186, 7.266, 5.087], [2.309, 7.11, 2.679], [8.911, 5.344, 7.926], [3.306, 2.39, 4.789], [3.816, 6.439, 7.327], [7.247, 6.277, 3.163], [2.515, 7.497, 11.15], [3.859, 11.321, 2.528], [9.412, 4.903, 2.364], [7.309, 9.642, 0.799], [7.19, 9.094, 9.653], [3.862, 3.9, 7.127], [8.386, 2.812, 3.176], [0.741, 0.937, 7.381], [1.535, 4.789, 2.513], [4.027, 10.87, 9.602], [5.295, 2.861, 2.827], [8.397, 4.548, 5.089], [1.091, 1.613, 0.3], [1.072, 0.22, 2.832], [7.274, 10.475, 3.176], [4.522, 1.189, 7.819], [4.994, 5.334, 3.816], [2.786, 4.978, 4.83], [10.938, 2.891, 2.648], [10.559, 7.296, 6.624], [5.018, 3.077, 10.19], [6.477, 8.717, 5.184], [4.708, 8.867, 7.389], [11.135, 9.841, 7.032], [10.057, 10.275, 1.968], [11.306, 5.057, 4.56], [2.259, 2.476, 2.248], [4.027, 4.563, 1.147], [2.122, 10.398, 0.635], [5.014, 7.337, 9.788], [8.641, 9.376, 6.434], [7.55, 2.534, 11.343], [2.935, 10.497, 6.987], [6.175, 0.674, 0.921], [0.065, 7.671, 4.06], [10.493, 3.318, 0.148], [3.803, 1.493, 0.329], [1.799, 8.385, 7.871], [0.79, 5.353, 8.283], [6.149, 4.939, 8.248], [8.844, 0.388, 5.266], [6.369, 6.094, 5.898], [7.88, 2.782, 7.197]], "Ta": [[1.312, 6.201, 4.073], [9.94, 3.85, 4.135], [1.179, 10.624, 7.74], [8.628, 9.226, 2.298], [5.856, 7.33, 4.093], [8.872, 3.154, 1.183], [8.151, 6.039, 1.297], [6.069, 8.342, 10.919], [2.404, 0.619, 1.513], [4.452, 5.306, 5.906], [10.221, 8.812, 5.575], [3.125, 8.401, 6.373], [7.51, 4.614, 6.984], [0.73, 3.257, 1.134]], "Zr": [[6.772, 4.18, 3.64], [2.57, 5.942, 0.954], [3.726, 1.612, 9.727], [5.534, 10.448, 1.977], [7.221, 10.732, 5.309], [2.811, 9.413, 10.582], [5.526, 2.821, 0.692], [4.764, 2.023, 5.991], [3.453, 3.717, 3.261]]}}, "run_times": ["r²SCAN response to a field in our DFT code, 8 runs (101 atoms): 39 to 47 s each on one H100.", "r²SCAN+rVV10 relaxation in our DFT code, 4 runs (101 atoms): 58 to 190 s each on 8 vCPUs (AMD EPYC, Intel Xeon).", "r²SCAN+rVV10 force constants in our DFT code, along moves proposed by the learned potential PET-MAD-S 1.6, 4 runs (101 atoms): 171 to 1,457 s each on 8 vCPUs (AMD EPYC, Intel Xeon)."]}